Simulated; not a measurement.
{"formula": "NaMnF3", "space_group": "R3c", "property": "magnetic ground state among collinear orders", "method": {"name": "r²SCAN+U (U = 1.7 eV on Mn)", "program": "dft", "known_error": "On oxides and halides with a U in our tests, it told rightly whether a magnet has a net moment or is an antiferromagnet in 158 of 184, missed measured ordered moments by 0.3 μB on average, and gave an order to 10 of 11 that really have none. Its competing phases and elements may have used any of our builds. Put on one zero, their energies agreed within 0.13 meV per atom in nine of ten, but about one magnetic run in fifty ended in another state."}, "notes": ["The moments are spins alone, and a site's is that within a sphere whose radius is about 0.4 of its atom's shortest bond.", "In our tests on five chlorides and bromides, the gap in r²SCAN with a U was up to 1.5 eV too narrow. We have tested no fluoride, whose gap may be several eV too narrow."], "caution": "Some of these results are doubtful; see the notes after them.", "values": {"magnetic_order": "antiferromagnetic", "kind_of_order_is_decided_in_this_method": true, "net_moment_μB_per_formula_unit": 0.0, "site_moments_μB": {"Mn": [4.24, -4.24]}, "list_of_orders": [{"order": "the ground state's order (spins opposed in all of the Mn–Mn pairs at 4.03 Å and none at 5.59 Å)", "energy_meV_per_magnetic_atom": -21}, {"order": "spins opposed in 2/3 of the Mn–Mn pairs at 4.03 Å and 2/3 at 5.59 Å", "energy_meV_per_magnetic_atom": -14.0}, {"order": "spins opposed in half of the Mn–Mn pairs at 4.03 Å and none at 5.59 Å", "energy_meV_per_magnetic_atom": -10.6}, {"order": "spins opposed in half of the Mn–Mn pairs at 4.03 Å and 2/3 at 5.59 Å", "energy_meV_per_magnetic_atom": -10.5}, {"order": "parallel spins", "energy_meV_per_magnetic_atom": 0}]}, "structure": {"cell": {"a": 5.587, "c": 14.459}, "sites": [["Na", "6a", 0, 0, 0], ["Mn", "6a", 0, 0, 0.2147], ["F", "18b", 0.0593, 0.353, 0.2852]], "relaxed_in": "r²SCAN+U (U = 1.7 eV on Mn)", "starting_structure": "a calculated one from the Open Quantum Materials Database"}, "ground_state": {"method": "r²SCAN+U", "program": "dft", "energy_above_hull_meV_per_atom": 0}, "notes_on_the_results": {"notes": ["By their coarse meshes of k-points, the list's energies can be several meV off.", "Spins are opposed in all of the Mn–Mn pairs at 4.03 Å and in none at 5.59 Å. The spins form alternating (001) layers, 2.4 Å apart. The pairs that F bridges at over 140° are Mn–F–Mn at 4.03 Å (142°), all opposed.", "This is the lowest state found from six collinear starts. The list's distances and energies, per Mn, are from rougher runs with fewer k-points, on the structure relaxed from parallel spins. With the full k-points, and relaxed only where that promised a gain, this state lies 21 meV per Mn below parallel spins. Relaxing this order promised next to no gain, so its structure is the one to which the parallel start relaxed. The list leaves out further states, from −7.0 up."]}}